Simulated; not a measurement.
{"formula": "Zr4NiGa3", "space_group": "Pmm2", "property": "electric field gradients and quadrupole couplings", "method": {"name": "r²SCAN", "program": "our DFT code", "known_error": "In our tests on 74 crystals, 83 quadrupole couplings of various elements lay typically 10% from the measured ones, and within 25% four times in five, though small ones can be far off."}, "notes": ["The gradients are for atoms at rest. Vzz is the tensor's principal value of largest size. A coupling is the size of eQVzz/h, for the isotope's tabulated quadrupole moment Q (Stone, IAEA, INDC(NDS)-0833, 2021). A site's number counts its element's sites in the structure's order.", "The gradient at Ni is less sure than the known error says. In our repeats of gradients over 0.3 × 10²¹ V/m² that passed our other checks, our DFT code's and VASP's sizes differed by over a quarter at 17 of 48 sites of Ni and 12 of 44 of Ir, against 4% of all others."], "caution": "Some of these results are doubtful; see the notes after them.", "values": {"sites": {"Zr1": {"Vzz_1e21_V_per_m2": -3.54, "asymmetry": 0.09, "isotope": "91Zr", "quadrupole_coupling_size_MHz": 15.1, "highest_NQR_line_MHz": 4.51}, "Zr2": {"Vzz_1e21_V_per_m2": -1.22, "asymmetry": 0.25, "isotope": "91Zr", "quadrupole_coupling_size_MHz": 5.19, "highest_NQR_line_MHz": 1.54}, "Zr3": {"Vzz_1e21_V_per_m2": -0.69, "asymmetry": 0.75, "isotope": "91Zr", "quadrupole_coupling_size_MHz": 2.96, "highest_NQR_line_MHz": 0.814}, "Zr4": {"Vzz_1e21_V_per_m2": 1.44, "asymmetry": 0.85, "isotope": "91Zr", "quadrupole_coupling_size_MHz": 6.14, "highest_NQR_line_MHz": 1.66}, "Ni": {"Vzz_1e21_V_per_m2": -1.66, "asymmetry": 0.49, "isotope": "61Ni", "quadrupole_coupling_size_MHz": 6.51, "highest_NQR_line_MHz": 3.38}, "Ga1": {"Vzz_1e21_V_per_m2": -2.36, "asymmetry": 0.41, "Vzz_axis": "along c", "isotope": "69Ga", "quadrupole_coupling_size_MHz": 9.74, "highest_NQR_line_MHz": 5.0}, "Ga2": {"Vzz_1e21_V_per_m2": -2.24, "asymmetry": 0.52, "Vzz_axis": "along a", "isotope": "69Ga", "quadrupole_coupling_size_MHz": 9.26, "highest_NQR_line_MHz": 4.83}, "Ga3": {"Vzz_1e21_V_per_m2": 1.87, "asymmetry": 0.77, "Vzz_axis": "along b", "isotope": "69Ga", "quadrupole_coupling_size_MHz": 7.74, "highest_NQR_line_MHz": 4.24}}}, "structure": {"cell": {"a": 3.813, "b": 3.839, "c": 10.195}, "sites": [["Zr", "1a", 0, 0, 0], ["Zr", "1b", 0, 0.5, 0.3003], ["Zr", "1c", 0.5, 0, 0.5095], ["Zr", "1d", 0.5, 0.5, 0.7896], ["Ni", "1a", 0, 0, 0.739], ["Ga", "1b", 0, 0.5, 0.5781], ["Ga", "1c", 0.5, 0, 0.2304], ["Ga", "1d", 0.5, 0.5, 0.0722]], "relaxed_in": "r²SCAN", "starting_structure": "a guess, made by putting other elements into a known structure and scaling its cell"}, "ground_state": {"method": "r²SCAN", "program": "our DFT code", "energy_above_hull_meV_per_atom": 61, "magnetic_order": "none"}, "notes_on_the_results": {"notes": ["By Löwdin's projections, Ga1's p orbital along the axis of Vzz holds 0.99 electrons, and the two across it 0.89 each on average; Ga2's p orbital along the axis of Vzz holds 0.91 electrons, and the two across it 0.83 each on average; Ga3's p orbital along the axis of Vzz holds 0.80 electrons, and the two across it 0.91 each on average. These counts move charge from anions to cations, so they compare only between sites with like neighbours, and to about 0.03 electron. In our tests an imbalance of under 0.2 electron followed the gradient poorly.", "At Zr1, Zr2, Zr3, Zr4 and Ni, a coarser mesh of k-points may change the gradient by up to a quarter, or by 0.04 × 10²¹ V/m² where it is small.", "Where the asymmetry is near 1, Vzz's sign and axis say little."]}, "run_times": {"this_property": ["Our DFT code, r²SCAN single point with electric field gradients, 2 runs (8 atoms): 22 s (1,300 k-points) and 51 s (2,700 k-points) on 16 vCPUs (AMD EPYC).", "Our DFT code, r²SCAN single point (8 atoms, 616 k-points): 51 s on 4 vCPUs (AMD EPYC).", "Together these used 23 vCPU-minutes."]}}